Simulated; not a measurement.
{"material": "Mg(0001) on N-ended Ta₂N(11−21) (ε-Fe₂N structure)", "family": "metal films on conducting carbides and nitrides", "design": {"metal": "Mg(0001)", "substrate": "Ta2N(11-21):N"}, "interface": "Mg(0001) on N-ended Ta₂N(11−21) (ε-Fe₂N structure)", "metal_structure": "hcp", "model": "A clean film on a clean face, at 0 K. It is strained to a common cell with at least six of its atoms to a layer, and never to a smaller one or a multiple of that, even where the two lattices match, so it usually meets the face at many different sites. The work of adhesion is the work to part them, or twice the metal's surface energy if that is less. The contact angle follows from it by the Young–Dupré equation.", "method": "r²SCAN+rVV10 with PAW at 450 eV, in the DFT code. The learned potential PET-MAD searched for the face's reconstruction and the film's placing, and DFT relaxed the lowest that it found, with the ceramic's lower half held and the film's outer layers rigid. There is no dipole correction. Each material's crystal and surface energy, and an insulator's band edges, were calculated once beforehand, and aren't among this design's timed runs.", "check_against_measurements": {"summary": "The work of adhesion was compared with published wetting, mostly read at second hand (Samsonov 1980, Xiao 1996, Nicholas 1998, Frage 2002, and others). Nearly all is of liquid drops, whose works were divided by 0.78, the median ratio of the liquids' measured tensions to the calculated surface energies. Only six pairs on these crystals were scored, too few for a verdict. Changes between Ag, Cu, Co and Ni on TiN were 0.89 J/m² off, against 1.68 for predicting none. The one change of substrate was 2.7 J/m² off, against a single doubtful angle for Co on ZrN, so the least change is supported only for a change of metal. On TiN and TiC, Ag, Cu, Co and Sn came out 0.5 to 1.2 J/m² too high. Pairs that reacted in the laboratory or were disputed were left out, though some are allowed here, such as Co on TiC. The angle was not scored, and the height is unchecked. Those six are all on the rock salt structure. Two that were found later, Cu on Mo₂C and Ag on Ti₂SnC, were missed by 0.1 and 0.2 J/m². The second was calculated to wet fully, so its value is just twice silver's surface energy. The other structures are unchecked, as are films of Sb, Bi and compounds.", "properties": {"work of adhesion": {"bar": "missed, with an error in a change of 1.30 J/m² where at most 0.45 was allowed, on 4 independent changes where 8 were needed", "least_change_taken_as_resolved": "1.5 J/m²"}}}, "warnings": ["This face's ending names its highest atoms, or an ionic crystal's highest cation, which needn't make up its whole outer plane."], "caution": "Some of these results are doubtful; see the notes after them.", "work_of_adhesion_J_per_m2": 1.33, "work_to_part_J_per_m2": 1.89, "work_to_part_before_sides_relax_J_per_m2": 2.5, "work_to_part_by_PET_MAD_J_per_m2": 1.86, "given_back_as_sides_relax_J_per_m2": {"film": 0.29, "ceramic": 0.32}, "contact_angle_degrees": 0, "metal_surface_energy_J_per_m2": 0.66, "ceramic_surface_energy_mean_of_both_faces_J_per_m2": 2.89, "first_layer_above_highest_ceramic_atom_angstrom": 1.35, "first_layer_to_nearest_ceramic_atom": {"Mg–Ta": {"least_angstrom": 2.96, "mean_angstrom": 3.05, "film_atoms": 12, "film_atoms_near_the_least": 12, "near_means_within_angstrom": 0.35}, "Mg–N": {"least_angstrom": 2.0, "mean_angstrom": 2.21, "film_atoms": 12, "film_atoms_near_the_least": 9, "near_means_within_angstrom": 0.35}}, "in_the_top_angstrom_of_a_cell_of_the_bare_face": "4 N and 3 Ta", "area_angstrom2": 102.1, "film_principal_strains": [0.0126, -0.0427], "angle_as_laid_between_film_shortest_in_plane_bond_and_face_shortest_repeat_degrees": 10.7, "k_mesh": [3, 2, 1], "crystals": ["Ta₂N is indexed in P-31m, with a = 5.279 Å, c = 4.921 Å, as DFT relaxed it. It started from the Materials Project's entry mp-1079438, which PET-MAD relaxed first."], "structure_relaxed_by_PET_MAD": {"cell_angstrom": [[-5.792, 7.075, 0.0], [-8.641, -7.075, 0.0], [0.0, 0.0, 28.49]], "elements": ["Ta", "Ta", "Ta", "Ta", "Ta", "Ta", "N", "N", "Ta", "Ta", "Ta", "Ta", "Ta", "Ta", "N", "N", "N", "N", "Ta", "Ta", "Ta", "Ta", "Ta", "Ta", "N", "N", "Ta", "Ta", "Ta", "Ta", "Ta", "Ta", "N", "N", "N", "N", "Ta", "Ta", "Ta", "Ta", "Ta", "Ta", "N", "N", "Ta", "Ta", "Ta", "Ta", "Ta", "Ta", "N", "N", "N", "N", "Ta", "Ta", "Ta", "Ta", "Ta", "Ta", "N", "N", "Ta", "Ta", "Ta", "Ta", "Ta", "Ta", "N", "N", "N", "N", "Mg", "Mg", "Mg", "Mg", "Mg", "Mg", "Mg", "Mg", "Mg", "Mg", "Mg", "Mg", "Mg", "Mg", "Mg", "Mg", "Mg", "Mg", "Mg", "Mg", "Mg", "Mg", "Mg", "Mg", "Mg", "Mg", "Mg", "Mg", "Mg", "Mg", "Mg", "Mg", "Mg", "Mg", "Mg", "Mg", "Mg", "Mg", "Mg", "Mg", "Mg", "Mg", "Mg", "Mg", "Mg", "Mg", "Mg", "Mg"], "positions_angstrom": [[-10.752, -2.985, 5.674], [-9.327, 4.09, 5.674], [-12.839, -0.51, 5.656], [-5.622, -0.51, 5.656], [-8.921, -5.29, 5.663], [-7.496, 1.785, 5.663], [-5.354, 1.575, 5.519], [-6.779, -5.5, 5.519], [-5.172, 3.654, 5.948], [-6.596, -3.421, 5.948], [-3.223, 1.327, 5.938], [-10.44, 1.327, 5.938], [-8.438, -1.02, 5.875], [-7.014, 6.055, 5.875], [-8.677, -3.132, 5.5], [-7.253, 3.943, 5.5], [-12.303, -2.165, 6.831], [-5.086, -2.165, 6.831], [-5.487, 1.43, 7.822], [-6.912, -5.645, 7.822], [-8.816, -3.296, 7.852], [-7.391, 3.779, 7.852], [-10.763, -0.922, 7.803], [-3.546, -0.922, 7.803], [-8.65, -1.154, 7.96], [-1.434, -1.154, 7.96], [-1.248, 0.986, 8.215], [-8.465, 0.986, 8.215], [-5.119, 5.686, 8.199], [-6.543, -1.389, 8.199], [-3.157, 3.332, 8.212], [-4.582, -3.743, 8.212], [-12.25, -0.181, 9.187], [-5.033, -0.181, 9.187], [-8.388, -4.898, 9.187], [-6.963, 2.177, 9.187], [-8.794, -1.281, 10.142], [-1.578, -1.282, 10.14], [-3.571, 1.095, 10.191], [-10.788, 1.093, 10.192], [-5.51, 3.387, 10.193], [-6.935, -3.688, 10.19], [-3.382, 3.192, 10.4], [-4.808, -3.884, 10.397], [-11.773, -1.79, 10.51], [-4.558, -1.79, 10.506], [-9.89, -4.198, 10.579], [-8.468, 2.876, 10.578], [-6.543, 0.523, 10.515], [-13.759, 0.521, 10.512], [-8.345, -2.972, 13.712], [-6.932, 4.111, 13.712], [-10.222, -0.487, 11.485], [-3.008, -0.486, 11.48], [-3.533, 2.981, 12.578], [-10.747, 2.982, 12.572], [-5.498, 5.328, 12.696], [-6.919, -1.75, 12.693], [-1.484, 0.651, 12.522], [-8.702, 0.651, 12.529], [-6.602, 0.349, 12.662], [-13.815, 0.346, 12.659], [-6.344, 2.452, 12.789], [-7.767, -4.628, 12.784], [-4.506, 0.137, 12.908], [-11.72, 0.136, 12.912], [-9.897, -2.191, 12.772], [-8.479, 4.883, 12.764], [-2.992, 1.372, 13.819], [-10.214, 1.384, 13.824], [-12.057, -1.982, 12.682], [-4.842, -1.981, 12.679], [-17.297, -4.396, 14.825], [-20.282, -4.973, 15.249], [-11.982, -2.06, 15.014], [-14.867, -2.605, 15.54], [-19.227, -2.037, 15.025], [-22.159, -2.511, 15.547], [-13.94, 0.303, 15.016], [-16.913, -0.238, 15.164], [-21.165, 0.333, 15.004], [-18.378, -7.251, 15.197], [-15.864, 2.653, 14.819], [-13.02, -5.028, 15.269], [-15.592, -4.394, 17.768], [-18.68, -4.799, 17.813], [-20.13, -7.503, 17.726], [-14.495, -1.026, 17.908], [-17.419, -1.953, 17.684], [-20.565, -2.443, 17.922], [-22.058, -5.121, 17.715], [-16.457, 1.276, 17.777], [-19.403, 0.379, 17.736], [-16.807, -7.221, 17.798], [-24.072, -2.841, 17.784], [-12.645, -3.464, 17.807], [-17.013, -5.25, 20.428], [-20.138, -5.839, 20.428], [-12.692, -1.712, 20.428], [-15.818, -2.302, 20.428], [-18.943, -2.891, 20.428], [-22.069, -3.481, 20.428], [-14.623, 0.646, 20.428], [-17.748, 0.056, 20.428], [-20.874, -0.533, 20.428], [-18.208, -8.197, 20.428], [-16.554, 3.004, 20.428], [-13.887, -4.66, 20.428], [-15.572, -4.07, 22.99], [-18.698, -4.66, 22.99], [-19.893, -7.608, 22.99], [-14.378, -1.123, 22.99], [-17.503, -1.712, 22.99], [-20.629, -2.302, 22.99], [-21.824, -5.25, 22.99], [-16.308, 1.236, 22.99], [-19.434, 0.646, 22.99], [-16.767, -7.018, 22.99], [-23.754, -2.891, 22.99], [-12.447, -3.481, 22.99]]}, "structure_relaxed_by_DFT": {"cell_angstrom": [[-5.792, 7.075, 0.0], [-8.641, -7.075, 0.0], [0.0, 0.0, 28.49]], "elements": ["Ta", "Ta", "Ta", "Ta", "Ta", "Ta", "N", "N", "Ta", "Ta", "Ta", "Ta", "Ta", "Ta", "N", "N", "N", "N", "Ta", "Ta", "Ta", "Ta", "Ta", "Ta", "N", "N", "Ta", "Ta", "Ta", "Ta", "Ta", "Ta", "N", "N", "N", "N", "Ta", "Ta", "Ta", "Ta", "Ta", "Ta", "N", "N", "Ta", "Ta", "Ta", "Ta", "Ta", "Ta", "N", "N", "N", "N", "Ta", "Ta", "Ta", "Ta", "Ta", "Ta", "N", "N", "Ta", "Ta", "Ta", "Ta", "Ta", "Ta", "N", "N", "N", "N", "Mg", "Mg", "Mg", "Mg", "Mg", "Mg", "Mg", "Mg", "Mg", "Mg", "Mg", "Mg", "Mg", "Mg", "Mg", "Mg", "Mg", "Mg", "Mg", "Mg", "Mg", "Mg", "Mg", "Mg", "Mg", "Mg", "Mg", "Mg", "Mg", "Mg", "Mg", "Mg", "Mg", "Mg", "Mg", "Mg", "Mg", "Mg", "Mg", "Mg", "Mg", "Mg", "Mg", "Mg", "Mg", "Mg", "Mg", "Mg"], "positions_angstrom": [[-10.752, -2.985, 5.674], [-9.327, 4.09, 5.674], [-12.839, -0.51, 5.656], [-5.622, -0.51, 5.656], [-8.921, -5.29, 5.663], [-7.496, 1.785, 5.663], [-5.354, 1.575, 5.519], [-6.779, -5.5, 5.519], [-5.172, 3.654, 5.948], [-6.596, -3.421, 5.948], [-3.223, 1.327, 5.938], [-10.44, 1.327, 5.938], [-8.438, -1.02, 5.875], [-7.014, 6.055, 5.875], [-8.677, -3.132, 5.5], [-7.253, 3.943, 5.5], [-12.303, -2.165, 6.831], [-5.086, -2.165, 6.831], [-5.487, 1.43, 7.822], [-6.912, -5.645, 7.822], [-8.816, -3.296, 7.852], [-7.391, 3.779, 7.852], [-10.763, -0.922, 7.803], [-3.546, -0.922, 7.803], [-8.65, -1.154, 7.96], [-1.434, -1.154, 7.96], [-1.248, 0.986, 8.215], [-8.465, 0.986, 8.215], [-5.119, 5.686, 8.199], [-6.543, -1.389, 8.199], [-3.157, 3.332, 8.212], [-4.582, -3.743, 8.212], [-12.25, -0.181, 9.187], [-5.033, -0.181, 9.187], [-8.388, -4.898, 9.187], [-6.963, 2.177, 9.187], [-8.808, -1.292, 10.131], [-1.588, -1.292, 10.133], [-3.559, 1.078, 10.182], [-10.776, 1.078, 10.184], [-5.507, 3.398, 10.182], [-6.931, -3.675, 10.184], [-3.388, 3.186, 10.417], [-4.812, -3.89, 10.418], [-11.784, -1.781, 10.519], [-4.564, -1.781, 10.519], [-9.899, -4.188, 10.554], [-8.473, 2.886, 10.556], [-6.533, 0.534, 10.529], [-13.748, 0.537, 10.528], [-8.312, -2.902, 13.708], [-6.889, 4.174, 13.703], [-10.22, -0.496, 11.486], [-3.006, -0.492, 11.486], [-3.54, 2.998, 12.567], [-10.753, 2.999, 12.568], [-5.503, 5.357, 12.683], [-6.924, -1.725, 12.685], [-1.506, 0.691, 12.487], [-8.728, 0.686, 12.49], [-6.612, 0.353, 12.654], [-13.82, 0.356, 12.654], [-6.376, 2.468, 12.775], [-7.793, -4.612, 12.784], [-4.534, 0.144, 12.87], [-11.744, 0.142, 12.87], [-9.89, -2.225, 12.731], [-8.468, 4.859, 12.733], [-3.012, 1.361, 13.789], [-10.223, 1.36, 13.794], [-12.065, -1.967, 12.646], [-4.845, -1.965, 12.649], [-17.315, -4.406, 14.846], [-20.276, -4.988, 15.246], [-11.986, -2.066, 14.975], [-14.86, -2.6, 15.562], [-19.219, -2.063, 14.994], [-22.129, -2.543, 15.574], [-13.966, 0.33, 15.031], [-16.941, -0.225, 15.165], [-21.176, 0.348, 15.011], [-18.371, -7.276, 15.181], [-15.888, 2.646, 14.839], [-13.047, -5.01, 15.249], [-15.576, -4.366, 17.811], [-18.671, -4.78, 17.827], [-20.089, -7.505, 17.746], [-14.46, -1.037, 17.939], [-17.408, -1.935, 17.72], [-20.551, -2.41, 17.956], [-22.017, -5.12, 17.782], [-16.414, 1.273, 17.79], [-19.378, 0.411, 17.759], [-16.801, -7.198, 17.825], [-24.029, -2.84, 17.824], [-12.602, -3.471, 17.83], [-16.996, -5.239, 20.427], [-20.121, -5.828, 20.427], [-12.675, -1.701, 20.427], [-15.801, -2.291, 20.427], [-18.926, -2.88, 20.427], [-22.052, -3.47, 20.427], [-14.606, 0.657, 20.427], [-17.731, 0.068, 20.427], [-20.857, -0.522, 20.427], [-18.19, -8.186, 20.427], [-16.536, 3.015, 20.427], [-13.87, -4.649, 20.427], [-15.555, -4.06, 22.989], [-18.681, -4.649, 22.989], [-19.876, -7.597, 22.989], [-14.36, -1.112, 22.989], [-17.486, -1.701, 22.989], [-20.612, -2.291, 22.989], [-21.807, -5.239, 22.989], [-16.291, 1.246, 22.989], [-19.417, 0.657, 22.989], [-16.75, -7.007, 22.989], [-23.738, -2.88, 22.989], [-12.43, -3.47, 22.989]]}, "work_of_adhesion_is_capped": "The calculated work to part is larger than the metal's own work of cohesion, so the work of adhesion is the latter. The work to part is the interface's, and a margin of under about 0.1 J/m² doesn't settle which would break first.", "notes_on_the_results": {"warnings": ["The first layer's atoms have moved sideways against one another by 0.8 Å in rms, so that layer has turned or rearranged under the rest of the film, and the results are for that structure. In PET-MAD this placing takes 1.86 J/m² to part, against a median of 1.86 for all 16.", "Relaxed from where they part, the two sides would give 2.11 J/m². The work to part is less, since a side lies lower when it's relaxed as it was first made."]}, "run_times": ["search of a film's placings with PET-MAD (120 atoms): 122 s on 16 vCPUs (AMD EPYC).", "r²SCAN+rVV10 relaxation of a slab, 5 runs (48 to 120 atoms): 30 to 242 s each on 16 vCPUs (AMD EPYC, Intel Xeon)."]}